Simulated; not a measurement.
{"formula": "Mg3FeO4", "space_group": "C2/m", "property": "effective masses", "method": {"name": "r²SCAN+U without spin–orbit coupling or phonons, as the bare bands' conductivity masses, averaged over each edge's carriers at 300 K", "program": "The DFT code and BoltzTraP2 26.3.1"}, "notes": ["A carrier's mass is the harmonic mean over directions.", "The distance to the next band is the least at one k-point, among the states within 0.1 eV of the edge.", "The moments are held in their order, which a real crystal may have lost at 300 K. Another order, even of nearly the same energy, can halve or double a heavy mass.", "Values are capped at 50 mₑ. A heavier mass is only rough, and the interpolation's noise can make it far too light.", "These masses can depend strongly on the U, and with the same U two codes differed by a quarter in one of our tests. Real carriers in such a crystal may hop as small polarons, which are left out.", "The remaining notes are on the crystal's structure and ground state.", "In our tests on oxides, the gap in r²SCAN with a U missed measured ones by 0.5 eV on average, and was about as often too wide as too narrow.", "r²SCAN+U can choose the wrong magnetic order, or give one to a crystal that really has none.", "With a U, an order of the d orbitals can distort a crystal far more than it really does."], "caution": "Some of these results are doubtful; see the notes after them.", "values": {"electron_mass_mₑ": 0.41, "electron_masses_by_direction_mₑ": {"along b": 0.39, "at 4° from [10−1]": 0.4, "at 31° from the normal to the ab plane": 0.47}, "electron_density_of_states_mass_mₑ": 0.39, "effective_density_of_conduction_states_at_300_K_per_cm3": 6.2e+18, "distance_to_the_next_conduction_band_of_its_spin_eV": 0.15, "hole_mass_mₑ": 20, "hole_masses_by_direction_mₑ": {"along b": 10, "along a": 22, "along c": "over 50"}, "hole_density_of_states_mass_mₑ": 16, "effective_density_of_valence_states_at_300_K_per_cm3": 1.6e+21, "distance_to_the_next_valence_band_of_its_spin_eV": 0.71}, "structure": {"cell": {"a": 5.986, "b": 8.556, "c": 2.986, "beta": 91.38}, "sites": [["Mg", "2a", 0, 0, 0], ["Mg", "4f", 0.25, 0.25, 0.5], ["Fe", "2b", 0, 0.5, 0], ["O", "4g", 0, 0.2435, 0], ["O", "4i", 0.2446, 0, 0.518]], "relaxed_in": "r²SCAN+U (U = 2.5 eV on Fe)", "starting_structure": "a calculated one from the Alexandria database"}, "ground_state": {"method": "r²SCAN+U", "program": "dft", "energy_above_hull_meV_per_atom": 13, "magnetic_order": "antiferromagnetic"}, "notes_on_the_results": {"notes": ["Holes: 10.4 mₑ along b, 22.0 along a and 120 along c, with a harmonic mean of 20.1. Their density-of-states mass, with all bands and valleys, is 15.8 mₑ. At the edge's own wavevector, the next band of its spin lies 0.81 eV lower. Among the states within 0.1 eV of the edge, that vertical distance falls to about 0.71 eV.", "The magnetic cell is twice as large as the crystal's primitive cell. That folds the bands, so the next band can be the same one, brought from another wavevector.", "The remaining notes are on the crystal's structure and ground state.", "The crystal's relaxation began in space group Cmmm with 8 atoms in the primitive cell, and didn't keep that symmetry.", "The lowest calculated mixture of competing phases rests on the fitted energy of Fe, with which that metal's compounds are usually off by 0.1 eV for each of its atoms, and seldom by over 0.3. Alloys and other metal-rich compounds of Fe are left out in r²SCAN+U, and one of them might lower the mixture."], "on_the_method": {"known_error": "We have no test on magnets or on bands as narrow as its holes', whose masses depend strongly on the functional and the U, and whose real carriers often hop as small polarons."}}, "run_times": {"this_property": ["r²SCAN+U single point with band energies, 5 runs (16 atoms, 294 k-points, spin-polarised): from 18 s (bands at 114 k-points) to 32 s (bands at 320 k-points) on 16 vCPUs (AMD EPYC), summing to 2.0 min.", "BoltzTraP2, band interpolation and Boltzmann transport (16 atoms, 8 bands, 403 irreducible k-points): 7 s on 4 vCPUs (AMD EPYC).", "Together these used 33 vCPU-minutes."]}}